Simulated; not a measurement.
{"formula": "Li2CdO2", "space_group": "P-3m1", "property": "relaxed structure and formation energy", "method": {"name": "r²SCAN", "program": "dft", "known_error": "On oxides and halides in our tests, it missed measured formation enthalpies by 0.07 eV per atom and volumes by 1% on average. Its competing phases and elements may have used any of our builds. Put on one zero, their energies agreed within 0.13 meV per atom in nine of ten, but about one magnetic run in fifty ended in another state."}, "notes": ["A learned potential took the relaxation's first steps, and DFT finished it. No distortion of lower symmetry was looked for, except any that an order of spins or orbitals brings, so the crystal may be unstable against one.", "The hull is built from a list of measured and predicted phases of these elements, in the same method. Most of those were relaxed by a learned potential and then loosely by DFT, which in a few left the potential's cell as it was.", "The formation energy is relative to bcc Li, hcp Cd and O₂ molecules.", "The gap in r²SCAN is typically 20 to 30% too narrow, by our tests."], "values": {"formation_energy_eV_per_atom": -1.693, "energy_above_hull_meV_per_atom": 0, "cohesive_energy_eV_per_atom": 3.67, "band_gap_eV": 2.66, "gap_is_direct": false, "least_direct_gap_eV": 2.93, "density_g_per_cm3": 5.21, "volume_Å3_per_atom": 10.1, "magnetic_order": "none", "dimensions_of_bonding": 3, "is_polar": false, "nearest_neighbours_Å": {"Li–O": 1.98, "Cd–O": 2.37}, "neighbours": {"Li": "4 O (1 at 1.98 and 3 at 1.99 Å), 3 Li at 2.34 Å and 3 Cd at 2.77 Å [LiO₄ tetrahedron]", "Cd": "6 O at 2.37 Å and 6 Li at 2.77 Å [CdO₆ octahedron]", "O": "4 Li (1 at 1.98 and 3 at 1.99 Å) and 3 Cd at 2.37 Å"}, "shortest_distances_of_other_pairs_Å": {"Cd–Cd": 3.28}, "lowest_mixture_of_other_formulas": [{"formula": "Li4CdO3", "space_group": "R-3m", "share_of_atoms": 0.8, "formation_energy_eV_per_atom": -1.801, "structure_is_from": "OQMD"}, {"formula": "CdO", "space_group": "Fm-3m", "share_of_atoms": 0.2, "formation_energy_eV_per_atom": -1.257, "structure_is_from": "the Materials Project"}], "energy_above_that_mixture_meV_per_atom": -1}, "structure": {"cell": {"a": 3.279, "c": 5.421}, "sites": [["Li", "2d", "1/3", "2/3", 0.3732], ["Cd", "1a", 0, 0, 0], ["O", "2d", "1/3", "2/3", 0.7381]], "relaxed_in": "r²SCAN", "before_relaxation": {"source": "a calculated one, made by putting other elements into a structure from the Materials Project or the Crystallography Open Database and relaxing it with the learned potential PET-OMat", "space_group": "P-3m1", "cell": {"a": 3.322, "c": 5.507}, "sites": [["Li", "2d", "1/3", "2/3", 0.3707], ["Cd", "1a", 0, 0, 0], ["O", "2d", "1/3", "2/3", 0.7363]]}}, "notes_on_the_results": {"notes": ["Through its 4 O, Li shares edges with 3 Li and 3 Cd, and corners with 6 Li (Li–O–Li 111°) and 6 Cd. Through its 6 O, Cd shares edges with 6 Li and 6 Cd, and corners with 12 Li.", "Learned potentials relaxed some other structures of this formula and put them higher, and DFT didn't calculate them. The nearest is in space group Pbcn, and is estimated to lie about 145 meV per atom higher.", "The relaxed crystal is itself among the listed phases, one from OQMD.", "No moments survive from a start with parallel spins.", "The band gap is indirect, from A to Γ. The least direct gap lies at Γ."]}, "run_times": {"relaxation_and_ground_state": ["The learned potential PET-MAD, first guess at the structure, which DFT may not use (5 atoms): 13 s on 4 vCPUs (AMD EPYC).", "r²SCAN single point, 2 runs (5 atoms): 3 s (240 k-points, spin-polarised) and 10 s (847 k-points) on 4 vCPUs.", "r²SCAN relaxation (5 atoms, 240 k-points, 5 steps): 6 s on 4 vCPUs (Intel Xeon Platinum 8488C).", "r²SCAN single point with band energies, 2 runs (5 atoms, 240 k-points): 2 s (bands at 8 k-points) and 5 s (bands at 174 k-points) on 4 vCPUs.", "Together these used 2.6 vCPU-minutes."]}}